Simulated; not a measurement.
{"formula": "Sr2AuGe2Si", "space_group": "Fmmm", "property": "plasma frequency and Fermi velocity", "method": {"name": "r²SCAN", "program": "The DFT code and BoltzTraP2 26.3.1", "known_error": "In our tests on 28 metals, its plasma frequencies missed the measured ones by 13% in the median and were mostly too high, most of all in the magnets Fe and FeSn, at 1.7 and 2.6 times the measured."}, "notes": ["BoltzTraP2 interpolated the bands from 129 irreducible k-points. The sums over the Fermi surface are at 300 K, without spin–orbit coupling. The plasma frequency is Drude's, unscreened. All electrons are taken to have one mean free path λ, which isn't calculated. Correlations that make electrons heavier are left out."], "structure": {"cell": {"a": 8.534, "b": 9.311, "c": 14.8}, "sites": [["Sr", "8f", 0.25, 0.25, 0.25], ["Sr", "8h", 0, 0.2501, 0], ["Au", "8i", 0, 0, 0.328], ["Ge", "16n", 0.2454, 0, 0.0835], ["Si", "8i", 0, 0, 0.1646]], "relaxed_in": "r²SCAN", "starting_structure": "a calculated one from the Open Quantum Materials Database"}, "values": {"plasma_frequency_eV": 1.76, "rms_fermi_velocity_1e5_m_per_s": 4.81, "resistivity_times_mean_free_path_1e-16_ohm_m2": 78.4, "lowest_plasma_frequency_eV": 1.38, "highest_plasma_frequency_eV": 1.95, "resistivity_times_mean_free_path_along_best_axis_1e-16_ohm_m2": 61.8, "resistivity_times_mean_free_path_along_worst_axis_1e-16_ohm_m2": 133}, "ground_state": {"method": "r²SCAN", "program": "dft", "energy_above_hull_meV_per_atom": 2, "magnetic_order": "none"}, "notes_on_the_results": {"notes": ["The plasma frequency is 1.95 eV along c, 1.89 along a and 1.38 along b, with a root mean square of 1.76. On their own k-mesh, these sums have 0.13 states per eV and atom at the Fermi level.", "The resistivity times λ is 61.8 × 10⁻¹⁶ Ω m² along c, 68.6 along a and 133 along b, with a harmonic mean of 78.4."]}, "run_times": {"this_property": ["r²SCAN single point with band energies, 3 runs (12 atoms, 189 k-points): from 13 s (bands at 54 k-points) to 33 s (bands at 320 k-points) on 16 vCPUs (AMD EPYC), summing to 61 s.", "BoltzTraP2, band interpolation and Boltzmann transport, 2 runs (12 atoms, 6 bands): 2 s (129 irreducible k-points) and 3 s (54 irreducible k-points) on 4 vCPUs (AMD EPYC).", "Together these used 17 vCPU-minutes."]}}